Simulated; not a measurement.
{"formula": "Cs3Bi2NpSe6", "space_group": "C2/m", "property": "refractive index and optical absorption", "method": {"name": "r²SCAN+rVV10 by independent particles, moved to HSE06's gap, without excitons, local fields, phonons or spin–orbit coupling", "program": "dft", "known_error": "In our test on PbTe, whose gap spin–orbit coupling nearly closes, this method falsely made it a solar cell of 28% efficiency."}, "notes": ["In a magnet one shift for all transitions is crude, and those within an ion's own shell, which colour many such crystals, are missing. With Bi and Np, spin–orbit coupling could lower the edge by anything from almost nothing to about 1.2 eV, and no value from this spectrum is corrected for that. If p, d or f levels of Bi and Np form a band edge, spin–orbit coupling mixes them, which can brighten a weak or forbidden transition, though not one that parity forbids, and can shrink the spread between polarisations. r²SCAN+rVV10 misplaces the f levels of Np, so the transitions from or to them are unreliable.", "Spin–orbit coupling, which is left out, splits a partly filled f shell, and may change the gap and this spectrum markedly.", "The onsets share the error of HSE06's gap. We have no test on such magnets, and in our tests on four magnetic dioxides of actinides HSE06 missed the measured gap by 0.3 eV on average.", "The remaining notes are on the crystal's structure and ground state.", "A partly filled 5f shell has several states in r²SCAN, and a calculation can end in one that is up to 0.1 eV per atom above the lowest, with another gap and another ranking of the magnetic orders.", "The ground state's moments on neptunium are the spins alone, without the orbital moments that spin–orbit coupling brings. The real moments on neptunium, and their order, may be quite different, or they may vanish.", "r²SCAN puts the filled 5f levels of neptunium too high and the empty ones too low, so the real gap may be much wider than r²SCAN's.", "The ground state's band edges weren't searched for again with spin–orbit coupling, so its gap with that may be too wide. The ground state's two gaps alone don't show whether spin–orbit coupling has inverted the bands.", "With spin–orbit coupling a gap in r²SCAN+rVV10 is usually too narrow, unless the bands are inverted, so it needn't be nearer the real one than the gap without.", "r²SCAN+rVV10 can choose the wrong magnetic order, or give one to a crystal that really has none."], "caution": "Some of these results are doubtful; see the notes after them.", "values": {"refractive_index_at_long_wavelengths": 2.57, "electronic_permittivity": 6.62, "refractive_index_at_589_nm": 2.8, "refractive_index_at_589_nm_by_polarisation": {"perpendicular to the ab plane": 2.65, "along a": 2.87, "along b": 2.87}, "birefringence_at_long_wavelengths": 0.155, "birefringence_at_589_nm": 0.221, "abbe_number": null, "onset_of_direct_absorption_at_1_per_μm_eV": 2.57, "onset_above_band_gap_eV": 0.52, "onset_of_direct_absorption_at_10_per_μm_eV": 3.67, "direct_absorption_at_589_nm_per_μm": 0, "efficiency_of_an_ideal_solar_cell_0.5_μm_thick_by_direct_absorption_percent": 9.9}, "structure": {"cell": {"a": 7.484, "b": 12.963, "c": 8.703, "beta": 106.65}, "sites": [["Cs", "2a", 0, 0, 0], ["Cs", "4g", 0, 0.3329, 0], ["Bi", "4h", 0, 0.1666, 0.5], ["Np", "2d", 0, 0.5, 0.5], ["Se", "4i", 0.2314, 0, 0.6932], ["Se", "8j", 0.2309, 0.3335, 0.6932]], "relaxed_in": "r²SCAN+rVV10", "starting_structure": "a calculated one from the Alexandria database"}, "ground_state": {"method": "r²SCAN+rVV10", "program": "dft", "energy_above_hull_meV_per_atom": 0, "magnetic_order": "antiferromagnetic"}, "notes_on_the_results": {"notes": ["Spin–orbit coupling takes much of r²SCAN+rVV10's gap, so this spectrum, which lacks it, may be far from the real one.", "Every transition is moved up by 0.94 eV, which makes the least direct gap 2.13 eV, as in HSE06. The band gap in HSE06 is 2.06 eV, and without phonons nothing is absorbed between the two.", "The transition across r²SCAN+rVV10's least direct gap is forbidden or nearly so: its Kane energy 2|p|²/m is under 0.01 eV. The first transition at that point whose mean Kane energy is 1 eV or more lies 1.57 eV higher.", "Direct absorption that is under 1 per μm, but can still matter in a thick piece, begins at the least direct gap of 2.13 eV.", "Some polarisation reaches 1 per μm at 2.53 eV, and at 2.73 eV all of them do, a spread of 0.20 eV. The first polarisation lies at 5° from a and the last nearly perpendicular to the ab plane, 81° apart.", "Up to 9 eV, the mean ε₂, smoothed by 0.1 eV, has peaks of 16 at 4.5 eV and 5.2 at 7.9 eV.", "The mean index rises by 0.2393 from 656 to 486 nm, for an Abbe number of 7.5, which doesn't count, since the crystal absorbs at or near those wavelengths.", "Sunlight (AM1.5G) offers 13.3 mA/cm² above the band gap of 2.06 eV, of which a film 500 nm thick on a mirror, with no reflection at its front, absorbs 6.2 by direct transitions. With only the radiative loss of a perfect absorber with that gap, a film's efficiency would be 9.9%."]}, "run_times": {"this_property": ["HSE06 single point with band energies, with its SCF unconverged (24 atoms, 12 k-points, bands at 3 k-points, spin-polarised): 5.9 min on 32 vCPUs (Intel Xeon).", "HSE06 single point with band energies, 2 runs (24 atoms, 12 k-points, bands at 3 k-points, spin-polarised): 9.6 to 14 min each on 32 vCPUs (Intel Xeon).", "PBEsol+U single point, 2 runs (24 atoms, 4 k-points, spin-polarised): 50 to 72 s each on 4 vCPUs (Intel Xeon).", "PBEsol+U search for the lowest filling of the orbitals (24 atoms, 4 k-points, spin-polarised, light settings): 15 min on 4 vCPUs (Intel Xeon).", "r²SCAN+rVV10 single point with independent-particle optics, 2 runs (24 atoms, 60 k-points, spin-polarised): 4.7 min (1 k-point for the optics, 64 empty bands) and 84 min (162 empty bands, k·p interpolation between the k-points) on 16 vCPUs (Intel Xeon).", "Together these used 40 vCPU-hours."]}}